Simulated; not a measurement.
{"formula": "TaPd9Sb2", "space_group": "P4/mmm", "property": "orbital make-up of the electronic states", "method": {"name": "r²SCAN, with Löwdin's projections of the states", "program": "our DFT code", "known_error": "In our tests on 61 crystals, our DFT code and VASP agreed within 0.05 eV on a centre and 1 point on a share nine times in ten, but another choice of orbitals often changes a share by 10 to 60% of itself, and typically moves a centre by 0.1 eV, or by 0.3 for an early metal's d and 0.7 for a metal's p."}, "notes": ["Our DFT code projects the states on free atoms' orbitals, made orthogonal by Löwdin's method, and our own script averages over energy, so counts and shares are approximate.", "A shell's centre is the mean energy of the middle 80% of its filled states, over all its element's atoms, and its marks are the means around their 10% and 90% points. Its count includes its share of the bonds, so a formally empty shell has one too.", "Energies are from the Fermi level, and states are counted down to −12 eV, or −17 for Ta 5d, Sb 5s and Sb 5p. A shell may have gaps between its marks, so its centre is a mean and needn't be a level. Weight in a distant band can pull a mark far out, and the centre too.", "Densities of states are of both spins, and are converged to about 5%, except beside narrow peaks and in dips. Those at the Fermi level are averaged over about 0.1 eV, so beside a steep edge they take in its tail.", "The rest of the states lies in shells that aren't named, such as most elements' outer s, or in no orbital, as between the atoms. Most metals' empty p shells aren't projected on, so their neighbours' counts and shares take in part of that weight.", "These states are calculated without spin–orbit coupling, which would split Sb 5p and Ta 5d."], "values": {"filled_shells": {"Ta 5d": {"electrons_per_atom": 3.6, "centre_eV": -3.76, "lower_mark_eV": -5.8, "upper_mark_eV": -1.0}, "Pd 4d": {"electrons_per_atom": 9.3, "centre_eV": -3.3, "lower_mark_eV": -5.4, "upper_mark_eV": -1.4}, "Sb 5s": {"electrons_per_atom": 1.6, "centre_eV": -10.1, "lower_mark_eV": -11.6, "upper_mark_eV": -2.5}, "Sb 5p": {"electrons_per_atom": 3.2, "centre_eV": -4.59, "lower_mark_eV": -6.5, "upper_mark_eV": -0.6}}, "states_at_the_fermi_level_per_eV_per_atom": 0.68, "mean_states_per_eV_per_atom_in_ranges_from_the_fermi_level": {"−1.5 to 0 eV": 0.62, "−0.3 to 0 eV": 0.56, "0 to 0.3 eV": 0.49, "0 to 1.5 eV": 0.58}, "shares_at_the_fermi_level_percent": {"Pd 4d": 53, "Sb 5p": 28, "Ta 5d": 8, "Sb 5s": 1, "the rest": 9}, "states_at_the_fermi_level_per_eV_per_atom_of_its_element": {"Ta 5d": 0.66, "Pd 4d": 0.48, "Sb 5s": 0.059, "Sb 5p": 1.15}}, "structure": {"cell": {"a": 3.973, "c": 12.167}, "sites": [["Ta", "1a", 0, 0, 0], ["Pd", "1c", 0.5, 0.5, 0], ["Pd", "2e", 0, 0.5, 0.5], ["Pd", "2h", 0.5, 0.5, 0.3239], ["Pd", "4i", 0, 0.5, 0.1546], ["Sb", "2g", 0, 0, 0.3379]], "relaxed_in": "r²SCAN", "starting_structure": "a calculated one from the Alexandria database"}, "ground_state": {"method": "r²SCAN", "program": "our DFT code", "energy_above_hull_meV_per_atom": 52, "magnetic_order": "none"}, "notes_on_the_results": {"notes": ["Within 1.5 eV of the Fermi level the density of states, per eV and atom and averaged over about 0.1 eV, is highest (1.03) at −1.05 eV. Within 1.5 eV of the Fermi level it is lowest (0.18) at −0.50 eV."]}, "run_times": {"this_property": ["Our DFT code, r²SCAN single point with density of states (12 atoms, 243 k-points, 1,734-point k-mesh for the density of states): 27 s on 16 vCPUs (Intel Xeon)."]}}